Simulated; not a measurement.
{"formula": "C7H13BF3N", "space_group": "P2_1/m", "property": "band gap", "method": {"name": "HSE06, without phonons or spin–orbit coupling, but for the values that name the coupling", "program": "dft", "known_error": "In our tests on crystals of molecules or rare-gas atoms, HSE06's gap was 2 to 4.6 eV narrower than our G₀W₀'s and 3.8 narrower than one measured band gap, though 0.3 above one edge of absorption."}, "notes": ["HSE06's band edges were sought on its k-mesh, at points where the ground state's bands lie at or near their edges, and where its own levels pointed to a narrower gap. So a place that symmetry doesn't fix is usually taken from those bands, and is only rough.", "Coordinates of k are in the reciprocal axes of the conventional cell."], "values": {"band_gap_eV": 8.19, "gap_type": "indirect", "valence_top_at": "near k = (0.23, 0.04, 0.45)", "conduction_bottom_at": "Γ", "least_direct_gap_eV": 8.25, "least_direct_gap_at": "Γ", "band_gap_with_spin_orbit_eV": 8.19}, "structure": {"cell": {"a": 5.832, "b": 8.552, "c": 7.698, "beta": 95.59}, "sites": [["C", "2e", 0.0274, 0.25, 0.1166], ["C", "2e", 0.1075, 0.25, 0.3128], ["C", "2e", 0.8969, 0.25, 0.4162], ["C", "4f", 0.2482, 0.6051, 0.6334], ["C", "4f", 0.322, 0.6074, 0.8306], ["H", "2e", 0.9497, 0.25, 0.5561], ["H", "4f", 0.0856, 0.1468, 0.051], ["H", "4f", 0.1495, 0.4989, 0.6006], ["H", "4f", 0.2124, 0.1465, 0.3458], ["H", "4f", 0.2559, 0.5066, 0.8957], ["H", "4f", 0.3989, 0.6033, 0.5596], ["H", "4f", 0.5084, 0.6093, 0.8596], ["B", "2e", 0.6927, 0.25, 0.8779], ["N", "2e", 0.7693, 0.25, 0.0859], ["F", "2e", 0.4542, 0.25, 0.8539], ["F", "4f", 0.2166, 0.6159, 0.1909]], "relaxed_in": "r²SCAN+rVV10", "starting_structure": "a measured one from the Crystallography Open Database"}, "ground_state": {"method": "r²SCAN+rVV10", "program": "dft", "energy_above_hull_meV_per_atom": 90, "band_gap_eV": 7.07, "magnetic_order": "none"}, "notes_on_the_results": {"notes": ["Spin–orbit coupling doesn't change the gap in r²SCAN on this structure, and so is taken not to change HSE06's.", "The remaining notes are on the crystal's structure and ground state.", "Its volume ends 11% smaller than in the measured structure from which it began. The calculation leaves out thermal and zero-point expansion."]}, "run_times": {"this_property": ["HSE06 single point with band energies (50 atoms, 16 k-points, bands at 5 k-points): 19 s on 16 vCPUs (AMD EPYC).", "r²SCAN single point (50 atoms, 24 k-points): 10 s on 4 vCPUs (AMD EPYC).", "r²SCAN single point (50 atoms, 112 k-points): 9 s on 16 vCPUs (AMD EPYC).", "r²SCAN single point with band energies, 2 runs (50 atoms, 24 k-points): 7 s (bands at 22 k-points) and 10 s (bands at 69 k-points) on 16 vCPUs (AMD EPYC).", "r²SCAN+SOC single point with band energies (50 atoms, 24 k-points, with a search for the band edges over many further k-points): 15 s on 16 vCPUs (AMD EPYC).", "Together these used 17 vCPU-minutes.", "Of these, the runs added for a study of the band edges with spin–orbit coupling (methods run: r²SCAN, r²SCAN+SOC) used 12 vCPU-minutes.", "A calculation may also rest on runs that weren't added for it."]}}